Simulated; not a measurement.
{"formula": "In0.9Sc0.1TaO4", "space_group": "P2/c", "property": "random alloy", "of": {"alloy": "In1-xScxTaO4", "x": 0.1}, "method": {"name": "r²SCAN on a special quasirandom cell of 120 atoms, at 0 K and without the entropy of mixing; the gap is HSE06's without spin–orbit coupling, self-consistent on one k-point, plus what a dense mesh adds in the end members, and with degenerate band edges averaged", "program": "Our DFT code, and icet 4.0 for the arrangement"}, "notes": ["A point with no name holds a band edge of an end member, and in the alloy may lie on a valley's slope.", "In our tests two codes' mixing energies differed by up to 1.3 meV per atom, which here would be 0.09 eV in the interaction parameter.", "The cell holds only 2 Sc atoms, so it is a rough stand-in for a random alloy, above all for the bowing.", "The distances are means over each shared site's 6 nearest atoms.", "Coordinates of k are in the reciprocal axes of the conventional cell."], "structure": {"cell": {"a": 4.839, "b": 5.789, "c": 5.163, "beta": 91.31}, "sites": [[{"In": 0.9, "Sc": 0.1}, "2e", 0, 0.1772, 0.25], ["Ta", "2f", 0.5, 0.6737, 0.25], ["O", "4g", 0.24, 0.1198, 0.5989], ["O", "4g", 0.2853, 0.3966, 0.0634]], "relaxed_in": "r²SCAN", "starting_structure": "one between the relaxed InTaO4 and ScTaO4, both begun in the structure of InTaO4, which is a measured one from the Crystallography Open Database"}, "values": {"band_gap_eV": 5.34, "band_gap_with_spin_orbit_eV": 5.33, "gap_type": "indirect", "valence_top_at": "near k = (0.33, 0, −0.26)", "conduction_bottom_at": "near k = (0.13, 0, 0.45)", "least_direct_gap_eV": 5.64, "gaps_to_the_conduction_edge_at_other_points_eV": {"near k = (0.12, 0, −0.36)": 5.55, "zone-boundary point k = (0, 0.5, 0)": 5.61, "near k = (0.27, 0.5, −0.36)": 5.62, "Γ": 5.71, "near k = (0.36, 0, 0.39)": 5.74, "near k = (0.05, 0.5, −0.34)": 5.78}, "bowing_at_this_x_eV": 0.66, "end_members_gaps_in_this_structure_eV": {"InTaO4": 5.32, "ScTaO4": 5.84}, "mixing_energy_meV_per_atom": 1.0, "interaction_parameter_eV_per_shared_site": 0.066, "formation_energy_eV_per_atom": -2.716, "density_g_per_cm3": 8.1, "volume_Å3_per_atom": 12.05, "volume_above_vegards_law_percent": 0.0, "mean_nearest_neighbour_distances_Å": {"In–O": 2.17, "Sc–O": 2.13}}, "ground_state": {"method": "r²SCAN", "program": "our DFT code", "energy_above_hull_meV_per_atom": 1}, "repeats": [{"of": "a random alloy's supercell", "report": ["VASP and our DFT code each calculated the alloy's cell and its end members' again in r²SCAN, with the atoms held. The cell had fewer k-points than for its values, whose error the two codes share.", "VASP's mixing energy is 0.1 meV per atom lower, and its forces on the cell differ by up to 0.09 eV/Å.", "On those k-points the cell's gap is 4.26 eV in VASP, and 4.27 in our DFT code. HSE06 wasn't repeated."], "run_times": {"this_calculation": ["Our DFT code, r²SCAN single point with band energies (120 atoms, 1 k-point, bands at 2 k-points): 21 s on 16 vCPUs (AMD EPYC).", "Our DFT code, r²SCAN single point with band energies, 2 runs (12 atoms, bands at 2 k-points): 18 s (300 k-points) and 19 s (256 k-points) on 4 vCPUs (AMD EPYC)."]}}], "notes_on_the_results": {"notes": ["The bowing is of the gap from near k = (0.33, 0, −0.26) to near k = (0.13, 0, 0.45), which is 5.32 eV in InTaO4 and 6.11 in ScTaO4.", "The structure is the supercell's average, in InTaO4's symmetry, and the atoms lie up to 0.05 Å from its sites. A learned potential took the relaxation's first steps, and DFT finished it.", "The formation energy is relative to tetragonal In, hcp Sc (ferromagnetic in r²SCAN, unlike the real metal; the moments lower that metal by about 40 meV per Sc atom), bcc Ta and O₂ molecules."], "on_the_method": {"known_error": "In our tests on 35 oxides of early transition metals to which it gave over 4 eV, HSE06's gap was always wider than the measured one, mostly an edge of absorption, by 1.0 eV on average."}}, "run_times": {"this_property": ["Our DFT code, r²SCAN single point, 3 runs (12 atoms): from 5 s (48 k-points) to 14 s (72 k-points, spin-polarised) on 4 vCPUs (Intel Xeon), summing to 30 s.", "Our DFT code, r²SCAN relaxation (12 atoms, 72 k-points, 6 steps): 8 s on 4 vCPUs (Intel Xeon).", "Our DFT code, r²SCAN single point with band energies (12 atoms, 72 k-points, bands at 149 k-points): 15 s on 16 vCPUs (Intel Xeon).", "Our DFT code, r²SCAN single point with band energies, 2 runs (12 atoms, 72 k-points): 6 s (bands at 20 k-points) and 7 s (bands at 21 k-points) on 4 vCPUs (Intel Xeon).", "Our DFT code, r²SCAN+SOC single point with band energies (12 atoms, 48 k-points, bands at 16 k-points): 6 s on 16 vCPUs (AMD EPYC).", "The learned potential PET-MAD, first guess at the structure, which DFT may not use (12 atoms): 13 s on 4 vCPUs (AMD EPYC).", "Our DFT code, r²SCAN single point, 5 runs (12 atoms): from 8 s (80 k-points) to 12 s (300 k-points) on 4 vCPUs (AMD EPYC), summing to 46 s.", "Our DFT code, r²SCAN relaxation, 3 runs (12 atoms): from 7 s (48 k-points, 2 steps) to 12 s (72 k-points, 6 steps) on 4 vCPUs (AMD EPYC), summing to 29 s.", "Our DFT code, r²SCAN relaxation (120 atoms, 2×2×2 k-mesh, 4 steps): 64 s on 16 vCPUs (AMD EPYC).", "Our DFT code, r²SCAN single point with band energies, 2 runs: 7 s (12 atoms, 72 k-points, bands at 147 k-points) and 50 s (120 atoms, 1 k-point, bands at 8 k-points) on 16 vCPUs (AMD EPYC).", "Our DFT code, r²SCAN single point with band energies, 4 runs (12 atoms): from 6 s (10 k-points, bands at 8 k-points) to 10 s (72 k-points, bands at 39 k-points) on 4 vCPUs (AMD EPYC), summing to 32 s.", "The learned potential PET-MAD, relaxations of the shaken end members, with the choice of their supercell (120 atoms): 55 s on 4 vCPUs (AMD EPYC).", "Our DFT code, HSE06 single point with band energies, 4 runs (12 atoms, bands at 8 k-points): from 11 s (40 k-points) to 18 s (10 k-points) on 16 vCPUs (AMD EPYC), summing to 57 s.", "icet and the learned potential PET-MAD, search for a special quasirandom structure, and its relaxation to start DFT from (120 atoms): 42 s on 4 vCPUs (AMD EPYC).", "Our DFT code, r²SCAN+SOC single point with band energies, 2 runs (12 atoms, 10 k-points, bands at 8 k-points): 12 s each on 4 vCPUs (AMD EPYC).", "Our DFT code, HSE06 single point with unfolded bands (120 atoms, 1 k-point, bands at 8 k-points): 55 min on 16 vCPUs (AMD EPYC).", "Together these used 16 vCPU-hours.", "Of these, the runs added for a random alloy's supercell (methods run: r²SCAN, a learned potential, HSE06, r²SCAN+SOC) used 16 vCPU-hours.", "A calculation may also rest on runs that weren't added for it.", "Its runs, timed or not, include those on its pure end members."]}}